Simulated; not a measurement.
{"formula": "InGa2N3", "space_group": "Cmc2_1", "property": "surface energy and band edges", "of": {"face": "(1 1 0)", "termination": "InGaN, with N at 0.12 Å beneath it as cut"}, "method": {"name": "r²SCAN on a slab, with HSE06 for the band edges that are marked so", "program": "dft", "known_error": "In our tests on ten faces, ionisation energies were on average 0.4 eV off in HSE06 and 0.8 in r²SCAN, and up to 1.1 and 1.7 too low (MgO), and seven faces' affinities 0.3 and 0.4 eV off on average, and up to 0.9 and 1.2; the surface energy is untested."}, "notes": ["The cut breaks 6.5 Ga–N (1.95 Å) and 6.5 In–N (2.16 Å) bonds per nm², for the two new faces together.", "The slab is bare and stoichiometric. A learned potential (PET-OMat) chose its cut and starting positions, from which r²SCAN relaxed it, with its middle held. A reconstruction may have been missed.", "The remaining notes are on the crystal's structure and ground state.", "The gap in r²SCAN is typically 20 to 30% too narrow, by our tests."], "structure": {"cell": {"a": 9.919, "b": 5.72, "c": 5.335}, "sites": [["In", "4a", 0, 0.1751, 0], ["Ga", "8b", 0.1705, 0.3366, 0.4968], ["N", "4a", 0, 0.1926, 0.5935], ["N", "8b", 0.1804, 0.3467, 0.1304]], "relaxed_in": "r²SCAN", "starting_structure": "a calculated one from the Materials Project", "slab": {"atoms": 60, "thickness_A": 24.8, "surface_cell": {"a": 5.33, "b": 5.73, "gamma": 90.0}}}, "values": {"surface_energy_J_per_m2": 1.76, "ionisation_energy_eV": 5.58, "electron_affinity_eV": 4.19, "ionisation_energy_hse06_eV": 5.97, "electron_affinity_hse06_eV": 3.81, "gap_at_face_eV": 1.39, "tensile_surface_stress_averaged_over_directions_N_per_m": 0.0, "outer_atoms_move_out_from_slab_middle_A": {"In": -0.09, "Ga": -0.27, "N": 0.0}}, "ground_state": {"method": "r²SCAN", "program": "dft", "energy_above_hull_meV_per_atom": 12, "magnetic_order": "none"}, "run_times": {"this_property": ["The learned potential PET-OMat, first guess at the structure, which DFT may not use (12 atoms): 8 s on 4 vCPUs (Intel Xeon).", "The learned potential PET-OMat, screening and relaxations of candidate slabs, 4 runs (at most 128 atoms): from 46 s (1 face) to 7.8 min (12 faces) on 16 vCPUs, summing to 11 min.", "r²SCAN relaxation in a fixed cell, 2 runs (cell with vacuum): 52 s (36 atoms, 9 k-points, 4 steps) and 71 s (48 atoms, 6 k-points, 5 steps) on 4 vCPUs (Intel Xeon).", "r²SCAN single point, 5 runs: from 5 s (12 atoms, 80 k-points) to 37 s (36 atoms, 16 k-points, cell with vacuum) on 4 vCPUs, summing to 94 s.", "r²SCAN relaxation in a fixed cell, 4 runs (cell with vacuum): from 14 s (36 atoms, 9 k-points, 5 steps) to 32 s (72 atoms, 6 k-points, 4 steps) on 16 vCPUs (AMD EPYC), summing to 92 s.", "r²SCAN single point, 3 runs (cell with vacuum): from 24 s (60 atoms, 16 k-points) to 30 s (72 atoms, 12 k-points) on 16 vCPUs (AMD EPYC), summing to 79 s.", "r²SCAN single point, 4 runs (cell with vacuum): from 21 s (36 atoms, 9 k-points) to 41 s (36 atoms, 16 k-points) on 4 vCPUs (AMD EPYC), summing to 2.0 min.", "r²SCAN single point with band energies, 3 runs (cell with vacuum): from 53 s (60 atoms, 16 k-points, bands at 28 k-points) to 66 s (72 atoms, 12 k-points, bands at 18 k-points) on 16 vCPUs (AMD EPYC), summing to 2.9 min.", "r²SCAN single point with band energies (12 atoms, 90 k-points, bands at 1 k-point): 10 s on 4 vCPUs (AMD EPYC).", "HSE06 single point (12 atoms, 90 k-points): 14 s on 16 vCPUs (AMD EPYC).", "HSE06 single point, 3 runs (cell with vacuum): from 50 s (36 atoms, 9 k-points) to 83 s (48 atoms, 6 k-points) on 16 vCPUs (AMD EPYC), summing to 3.1 min.", "r²SCAN single point with band energies (12 atoms, 60 k-points, bands at 1 k-point): 9 s on 4 vCPUs (AMD EPYC).", "Together these used 5.9 vCPU-hours.", "These runs were for 3 cuts of its faces together."]}}